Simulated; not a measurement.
{"material": "amorphous Ti₀.₆Er₀.₄O₁.₈ on GaN", "family": "amorphous insulators on GaN and silicon carbide", "design": {"channel": "GaN", "host": "Ti", "guest": "Er", "share": 0.4, "nitrogen": 0}, "what": "one periodic stack of amorphous Ti₀.₆Er₀.₄O₁.₈ and GaN(0001), with two interfaces", "formula": "Er16Ga120Ti24H18N120O81", "method": "Quenched from the melt with the learned potential PET-MAD, and partly relaxed in r²SCAN (our DFT code) with the channel's inner planes held. The barriers use this stack's line-up, HSE06 edges for the channel, and dielectric-dependent PBE0 edges for the vibrating glass. The channel is two mirrored halves, whose backs are capped with hydrogen and face each other across a gap.", "check_against_measurements": {"summary": "Barriers for holes were compared with 18 photoemission values from three groups, mostly of simple oxides on GaN. A change of insulator within one group's values was 0.63 eV off, against 1.03 eV for predicting no change, but among the metal oxides alone it was hardly better than predicting no change. Barriers for electrons failed the same check (1.6 eV off, no better than no change), and oxynitrides, the interface's own dipole and the other properties are unchecked.", "properties": {"barrier for holes": {"bar": "missed, with an error in a change of 0.63 eV, where 0.5 was allowed and predicting no change gives 1.03", "least_change_taken_as_resolved": "0.65 eV"}}, "failed": {"barrier for electrons": "an error in a change of 1.63 eV, against a bar of 0.50 and 1.60 for predicting no change"}}, "caveats": ["The learned potential treated Er as Y. DFT has Er with its 4f shell in the core, so the edges leave out any 4f levels.", "The hybrid's gaps of these glasses can miss those of real films by about 2 eV either way. Silica's is 9.9 eV against a measured 8.9 (Afanas'ev and Stesmans, 2000), and MgO's barriers on GaN are 2.3 eV for holes and 0.1 for electrons, against a measured 1.2 and 2.8 (Supardan and colleagues, 2019)."], "caution": "Some of these results are doubtful; see the notes after them.", "against_photoemission": "This very pair wasn't compared. In the check's TiO₂ on GaN, the insulator's conduction edge over the channel's valence edge is 0.53 eV above one group's measured value, and the barrier for holes is 0.34 eV above one group's measured value. This design may miss by another amount.", "quench_ps": 13.8, "barriers_ev": {"electrons": 0.711, "holes": 1.254}, "r2scan_gap_at_one_k_point_ev": 2.372, "largest_force_left_ev_angstrom": 0.085, "structure_from_learned_potential": {"lattice_angstrom": [[9.567, 5.524, 0.0], [-9.567, 5.524, 0.0], [0.0, 0.0, 45.748]], "sites_fractional": [["Ga", 0.9975, 0.5018, 0.6115], ["Ga", 0.1697, 0.8362, 0.6144], ["Ga", 0.9963, 0.997, 0.6155], ["Ga", 0.1608, 0.3287, 0.6123], ["Ga", 0.3331, 0.6672, 0.6138], ["Ga", 0.3327, 0.1693, 0.6145], ["Ga", 0.4991, 0.5013, 0.6134], ["Ga", 0.6683, 0.8352, 0.6148], ["Ga", 0.5029, 0.0032, 0.6118], ["Ga", 0.6645, 0.3358, 0.6123], ["Ga", 0.8362, 0.6671, 0.6163], ["Ga", 0.8279, 0.1643, 0.6107], ["N", 0.1667, 0.668, 0.5996], ["N", 0.3346, 0.0034, 0.5998], ["N", 0.1635, 0.1626, 0.5997], ["N", 0.3296, 0.499, 0.6001], ["N", 0.5014, 0.8333, 0.5994], ["N", 0.4969, 0.3341, 0.5987], ["N", 0.6694, 0.6678, 0.6009], ["N", 0.8335, 0.0001, 0.5991], ["N", 0.6645, 0.1698, 0.598], ["N", 0.8317, 0.5023, 0.5989], ["N", 0.001, 0.8323, 0.6006], ["N", 0.9965, 0.3337, 0.5983], ["Ga", 0.167, 0.6673, 0.5568], ["Ga", 0.3332, 0.0007, 0.557], ["Ga", 0.166, 0.1652, 0.5571], ["Ga", 0.3329, 0.4999, 0.557], ["Ga", 0.5007, 0.8331, 0.5568], ["Ga", 0.4991, 0.333, 0.5566], ["Ga", 0.6678, 0.6669, 0.5576], ["Ga", 0.8337, 0.9994, 0.5567], ["Ga", 0.6663, 0.1674, 0.5558], ["Ga", 0.833, 0.5009, 0.5566], ["Ga", 0.9999, 0.8329, 0.5576], ["Ga", 0.9997, 0.3335, 0.5561], ["N", 0.0, 0.5, 0.5426], ["N", 0.1667, 0.8333, 0.5426], ["N", 0.0, 0.0, 0.5426], ["N", 0.1667, 0.3333, 0.5426], ["N", 0.3333, 0.6667, 0.5426], ["N", 0.3333, 0.1667, 0.5426], ["N", 0.5, 0.5, 0.5426], ["N", 0.6667, 0.8333, 0.5426], ["N", 0.5, 0.0, 0.5426], ["N", 0.6667, 0.3333, 0.5426], ["N", 0.8333, 0.6667, 0.5426], ["N", 0.8333, 0.1667, 0.5426], ["Ga", 0.0, 0.5, 0.4998], ["Ga", 0.1667, 0.8333, 0.4998], ["Ga", 0.0, 0.0, 0.4998], ["Ga", 0.1667, 0.3333, 0.4998], ["Ga", 0.3333, 0.6667, 0.4998], ["Ga", 0.3333, 0.1667, 0.4998], ["Ga", 0.5, 0.5, 0.4998], ["Ga", 0.6667, 0.8333, 0.4998], ["Ga", 0.5, 0.0, 0.4998], ["Ga", 0.6667, 0.3333, 0.4998], ["Ga", 0.8333, 0.6667, 0.4998], ["Ga", 0.8333, 0.1667, 0.4998], ["N", 0.1667, 0.6667, 0.4858], ["N", 0.3333, 1.0, 0.4858], ["N", 0.1667, 0.1667, 0.4858], ["N", 0.3333, 0.5, 0.4858], ["N", 0.5, 0.8333, 0.4858], ["N", 0.5, 0.3333, 0.4858], ["N", 0.6667, 0.6667, 0.4858], ["N", 0.8333, 1.0, 0.4858], ["N", 0.6667, 0.1667, 0.4858], ["N", 0.8333, 0.5, 0.4858], ["N", 0.0, 0.8333, 0.4858], ["N", 1.0, 0.3333, 0.4858], ["Ga", 0.1667, 0.6667, 0.443], ["Ga", 0.3333, 1.0, 0.443], ["Ga", 0.1667, 0.1667, 0.443], ["Ga", 0.3333, 0.5, 0.443], ["Ga", 0.5, 0.8333, 0.443], ["Ga", 0.5, 0.3333, 0.443], ["Ga", 0.6667, 0.6667, 0.443], ["Ga", 0.8333, 1.0, 0.443], ["Ga", 0.6667, 0.1667, 0.443], ["Ga", 0.8333, 0.5, 0.443], ["Ga", 0.0, 0.8333, 0.443], ["Ga", 1.0, 0.3333, 0.443], ["N", 0.0, 0.5, 0.429], ["N", 0.1667, 0.8333, 0.429], ["N", 0.0, 0.0, 0.429], ["N", 0.1667, 0.3333, 0.429], ["N", 0.3333, 0.6667, 0.429], ["N", 0.3333, 0.1667, 0.429], ["N", 0.5, 0.5, 0.429], ["N", 0.6667, 0.8333, 0.429], ["N", 0.5, 0.0, 0.429], ["N", 0.6667, 0.3333, 0.429], ["N", 0.8333, 0.6667, 0.429], ["N", 0.8333, 0.1667, 0.429], ["Ga", 0.0, 0.5, 0.3862], ["Ga", 0.1667, 0.8333, 0.3862], ["Ga", 0.0, 0.0, 0.3862], ["Ga", 0.1667, 0.3333, 0.3862], ["Ga", 0.3333, 0.6667, 0.3862], ["Ga", 0.3333, 0.1667, 0.3862], ["Ga", 0.5, 0.5, 0.3862], ["Ga", 0.6667, 0.8333, 0.3862], ["Ga", 0.5, 0.0, 0.3862], ["Ga", 0.6667, 0.3333, 0.3862], ["Ga", 0.8333, 0.6667, 0.3862], ["Ga", 0.8333, 0.1667, 0.3862], ["N", 0.1667, 0.6667, 0.3722], ["N", 0.3333, 1.0, 0.3722], ["N", 0.1667, 0.1667, 0.3722], ["N", 0.3333, 0.5, 0.3722], ["N", 0.5, 0.8333, 0.3722], ["N", 0.5, 0.3333, 0.3722], ["N", 0.6667, 0.6667, 0.3722], ["N", 0.8333, 1.0, 0.3722], ["N", 0.6667, 0.1667, 0.3722], ["N", 0.8333, 0.5, 0.3722], ["N", 0.0, 0.8333, 0.3722], ["N", 1.0, 0.3333, 0.3722], ["H", 0.3333, 1.0, 0.3499], ["H", 0.1667, 0.1667, 0.3499], ["H", 0.3333, 0.5, 0.3499], ["H", 0.5, 0.8333, 0.3499], ["H", 0.6667, 0.6667, 0.3499], ["H", 0.6667, 0.1667, 0.3499], ["H", 0.8333, 0.5, 0.3499], ["H", 0.0, 0.8333, 0.3499], ["H", 1.0, 0.3333, 0.3499], ["Ga", 0.0004, 0.5014, 0.9984], ["Ga", 0.1638, 0.8357, 0.9998], ["Ga", 0.0031, 0.0069, 0.002], ["Ga", 0.167, 0.3362, 0.0], ["Ga", 0.3385, 0.6731, 0.9976], ["Ga", 0.3335, 0.1665, 0.0021], ["Ga", 0.4971, 0.4994, 0.0015], ["Ga", 0.6696, 0.8288, 0.9991], ["Ga", 0.4981, 0.9981, 0.0022], ["Ga", 0.6629, 0.3313, 0.9998], ["Ga", 0.8319, 0.6665, 0.9984], ["Ga", 0.8357, 0.166, 0.9996], ["N", 0.1674, 0.6684, 0.0129], ["N", 0.3315, 0.9995, 0.0148], ["N", 0.1705, 0.1722, 0.0152], ["N", 0.3317, 0.5039, 0.0136], ["N", 0.5047, 0.8346, 0.014], ["N", 0.5002, 0.3335, 0.0148], ["N", 0.6657, 0.6628, 0.0144], ["N", 0.832, 0.9996, 0.014], ["N", 0.6685, 0.1668, 0.0135], ["N", 0.8318, 0.4988, 0.0126], ["N", 0.9965, 0.8347, 0.014], ["N", 0.0002, 0.3347, 0.0135], ["Ga", 0.1672, 0.6667, 0.0558], ["Ga", 0.3325, 0.9994, 0.0573], ["Ga", 0.1673, 0.1678, 0.0574], ["Ga", 0.3329, 0.5011, 0.0564], ["Ga", 0.5005, 0.8325, 0.0565], ["Ga", 0.5007, 0.3338, 0.0572], ["Ga", 0.6673, 0.6665, 0.0567], ["Ga", 0.8325, 0.9997, 0.0567], ["Ga", 0.6676, 0.1671, 0.0566], ["Ga", 0.8335, 0.5003, 0.0559], ["Ga", 0.9992, 0.8329, 0.0565], ["Ga", 0.0002, 0.334, 0.0564], ["N", 0.0, 0.5, 0.0708], ["N", 0.1667, 0.8333, 0.0708], ["N", 0.0, 0.0, 0.0708], ["N", 0.1667, 0.3333, 0.0708], ["N", 0.3333, 0.6667, 0.0708], ["N", 0.3333, 0.1667, 0.0708], ["N", 0.5, 0.5, 0.0708], ["N", 0.6667, 0.8333, 0.0708], ["N", 0.5, 0.0, 0.0708], ["N", 0.6667, 0.3333, 0.0708], ["N", 0.8333, 0.6667, 0.0708], ["N", 0.8333, 0.1667, 0.0708], ["Ga", 0.0, 0.5, 0.1135], ["Ga", 0.1667, 0.8333, 0.1135], ["Ga", 0.0, 0.0, 0.1135], ["Ga", 0.1667, 0.3333, 0.1135], ["Ga", 0.3333, 0.6667, 0.1135], ["Ga", 0.3333, 0.1667, 0.1135], ["Ga", 0.5, 0.5, 0.1135], ["Ga", 0.6667, 0.8333, 0.1135], ["Ga", 0.5, 0.0, 0.1135], ["Ga", 0.6667, 0.3333, 0.1135], ["Ga", 0.8333, 0.6667, 0.1135], ["Ga", 0.8333, 0.1667, 0.1135], ["N", 0.1667, 0.6667, 0.1275], ["N", 0.3333, 1.0, 0.1275], ["N", 0.1667, 0.1667, 0.1275], ["N", 0.3333, 0.5, 0.1275], ["N", 0.5, 0.8333, 0.1275], ["N", 0.5, 0.3333, 0.1275], ["N", 0.6667, 0.6667, 0.1275], ["N", 0.8333, 1.0, 0.1275], ["N", 0.6667, 0.1667, 0.1275], ["N", 0.8333, 0.5, 0.1275], ["N", 0.0, 0.8333, 0.1275], ["N", 1.0, 0.3333, 0.1275], ["Ga", 0.1667, 0.6667, 0.1703], ["Ga", 0.3333, 1.0, 0.1703], ["Ga", 0.1667, 0.1667, 0.1703], ["Ga", 0.3333, 0.5, 0.1703], ["Ga", 0.5, 0.8333, 0.1703], ["Ga", 0.5, 0.3333, 0.1703], ["Ga", 0.6667, 0.6667, 0.1703], ["Ga", 0.8333, 1.0, 0.1703], ["Ga", 0.6667, 0.1667, 0.1703], ["Ga", 0.8333, 0.5, 0.1703], ["Ga", 0.0, 0.8333, 0.1703], ["Ga", 1.0, 0.3333, 0.1703], ["N", 0.0, 0.5, 0.1843], ["N", 0.1667, 0.8333, 0.1843], ["N", 0.0, 0.0, 0.1843], ["N", 0.1667, 0.3333, 0.1843], ["N", 0.3333, 0.6667, 0.1843], ["N", 0.3333, 0.1667, 0.1843], ["N", 0.5, 0.5, 0.1843], ["N", 0.6667, 0.8333, 0.1843], ["N", 0.5, 0.0, 0.1843], ["N", 0.6667, 0.3333, 0.1843], ["N", 0.8333, 0.6667, 0.1843], ["N", 0.8333, 0.1667, 0.1843], ["Ga", 0.0, 0.5, 0.2271], ["Ga", 0.1667, 0.8333, 0.2271], ["Ga", 0.0, 0.0, 0.2271], ["Ga", 0.1667, 0.3333, 0.2271], ["Ga", 0.3333, 0.6667, 0.2271], ["Ga", 0.3333, 0.1667, 0.2271], ["Ga", 0.5, 0.5, 0.2271], ["Ga", 0.6667, 0.8333, 0.2271], ["Ga", 0.5, 0.0, 0.2271], ["Ga", 0.6667, 0.3333, 0.2271], ["Ga", 0.8333, 0.6667, 0.2271], ["Ga", 0.8333, 0.1667, 0.2271], ["N", 0.1667, 0.6667, 0.2411], ["N", 0.3333, 1.0, 0.2411], ["N", 0.1667, 0.1667, 0.2411], ["N", 0.3333, 0.5, 0.2411], ["N", 0.5, 0.8333, 0.2411], ["N", 0.5, 0.3333, 0.2411], ["N", 0.6667, 0.6667, 0.2411], ["N", 0.8333, 1.0, 0.2411], ["N", 0.6667, 0.1667, 0.2411], ["N", 0.8333, 0.5, 0.2411], ["N", 0.0, 0.8333, 0.2411], ["N", 1.0, 0.3333, 0.2411], ["H", 0.3333, 1.0, 0.2634], ["H", 0.1667, 0.1667, 0.2634], ["H", 0.3333, 0.5, 0.2634], ["H", 0.5, 0.8333, 0.2634], ["H", 0.6667, 0.6667, 0.2634], ["H", 0.6667, 0.1667, 0.2634], ["H", 0.8333, 0.5, 0.2634], ["H", 0.0, 0.8333, 0.2634], ["H", 1.0, 0.3333, 0.2634], ["O", 0.5137, 0.0026, 0.6526], ["O", 0.3667, 0.9147, 0.8353], ["O", 0.4895, 0.4913, 0.6536], ["Ti", 0.9688, 0.3257, 0.6679], ["O", 0.7896, 0.4942, 0.9065], ["O", 0.5138, 0.6687, 0.9074], ["Ti", 0.4965, 0.3579, 0.6731], ["Er", 0.5669, 0.8784, 0.933], ["O", 0.551, 0.1403, 0.705], ["Ti", 0.6621, 0.0869, 0.6836], ["Ti", 0.7063, 0.912, 0.8045], ["O", 0.8262, 0.6737, 0.9581], ["Er", 0.9828, 0.8622, 0.9356], ["Er", 0.1697, 0.191, 0.6869], ["O", 0.356, 0.7093, 0.9582], ["O", 0.6821, 0.3404, 0.8132], ["O", 0.9666, 0.2815, 0.9053], ["Er", 0.6404, 0.5882, 0.9287], ["Ti", 0.6925, 0.6422, 0.8177], ["Ti", 0.4203, 0.9756, 0.7969], ["O", 0.3388, 0.1969, 0.6548], ["O", 0.5358, 0.4709, 0.829], ["O", 0.2704, 0.8425, 0.7078], ["Er", 0.3575, 0.5069, 0.8209], ["O", 0.936, 0.5879, 0.7085], ["Ti", 0.3105, 0.3716, 0.7513], ["O", 0.1456, 0.8404, 0.9602], ["O", 0.5211, 0.9075, 0.7014], ["O", 0.3873, 0.3171, 0.7068], ["O", 0.0121, 0.5642, 0.8624], ["O", 0.6548, 0.3536, 0.6522], ["Ti", 0.3638, 0.6595, 0.8892], ["O", 0.5219, 0.224, 0.862], ["Er", 0.1845, 0.7017, 0.8291], ["O", 0.3984, 0.8423, 0.7612], ["O", 0.0621, 0.3616, 0.7026], ["O", 0.3678, 0.0786, 0.905], ["O", 0.7572, 0.7722, 0.7113], ["O", 0.3281, 0.0613, 0.7426], ["O", 0.7976, 0.0484, 0.7012], ["O", 0.0775, 0.0349, 0.7826], ["O", 0.2471, 0.3406, 0.789], ["O", 0.6698, 0.9457, 0.8804], ["O", 0.6385, 0.2998, 0.9589], ["O", 0.0567, 0.7566, 0.9036], ["Ti", 0.3245, 0.316, 0.9425], ["Ti", 0.4378, 0.9734, 0.7295], ["Er", 0.5177, 0.0214, 0.8722], ["O", 0.8131, 0.7498, 0.895], ["O", 0.4078, 0.135, 0.8011], ["O", 0.471, 0.4746, 0.9611], ["Ti", 0.8508, 0.4588, 0.8332], ["O", 0.6562, 0.4508, 0.7016], ["Er", 0.9268, 0.6119, 0.7607], ["O", 0.0446, 0.8236, 0.7433], ["O", 0.8975, 0.002, 0.9145], ["O", 0.1983, 0.202, 0.9109], ["O", 0.6248, 0.1333, 0.9151], ["O", 0.8684, 0.3124, 0.8483], ["O", 0.305, 0.2361, 0.8471], ["O", 0.8607, 0.1753, 0.9584], ["Er", 0.7572, 0.2105, 0.7873], ["Ti", 0.9964, 0.1619, 0.9352], ["O", 0.014, 0.9911, 0.7072], ["O", 0.5607, 0.6874, 0.8], ["Ti", 0.3438, 0.2151, 0.8867], ["O", 0.4595, 0.3675, 0.9094], ["O", 0.1423, 0.3706, 0.8466], ["O", 0.9747, 0.038, 0.8592], ["O", 0.6944, 0.851, 0.6543], ["Er", 0.5599, 0.2917, 0.7388], ["O", 0.2028, 0.8498, 0.6546], ["Ti", 0.271, 0.6484, 0.7584], ["O", 0.8638, 0.656, 0.657], ["Ti", 0.4929, 0.1383, 0.9389], ["O", 0.3816, 0.825, 0.9014], ["O", 0.35, 0.182, 0.9606], ["O", 0.3366, 0.6926, 0.6539], ["Ti", 0.8186, 0.9177, 0.8762], ["O", 0.9725, 0.5453, 0.8044], ["O", 0.4824, 0.9993, 0.9612], ["Er", 0.1721, 0.6862, 0.9355], ["O", 0.8064, 0.1688, 0.6511], ["O", 0.8099, 0.6017, 0.8452], ["O", 0.1846, 0.5364, 0.8998], ["O", 0.8155, 0.3098, 0.695], ["O", 0.907, 0.2338, 0.7522], ["Ti", 0.491, 0.2796, 0.8282], ["O", 0.4978, 0.4305, 0.7593], ["Ti", 0.939, 0.3761, 0.7289], ["Ti", 0.3604, 0.8435, 0.6718], ["O", 0.7581, 0.8209, 0.8349], ["O", 0.2579, 0.6109, 0.796], ["O", 0.3651, 0.5654, 0.7433], ["O", 0.6716, 0.8068, 0.9595], ["O", 0.1091, 0.2958, 0.6514], ["O", 0.024, 0.0452, 0.9623], ["Ti", 0.8974, 0.6399, 0.8843], ["O", 0.1572, 0.2295, 0.7354], ["O", 0.2074, 0.8509, 0.7914], ["O", 0.867, 0.0867, 0.8036], ["O", 0.0875, 0.5479, 0.7473], ["O", 0.7891, 0.3853, 0.7525], ["Ti", 0.0348, 0.3943, 0.8722], ["O", 0.5635, 0.1008, 0.7622], ["O", 0.172, 0.3228, 0.9585], ["O", 0.9885, 0.9772, 0.6555], ["O", 0.5988, 0.9969, 0.8108], ["O", 0.9976, 0.5005, 0.9579], ["O", 0.3508, 0.6602, 0.8503], ["Er", 0.6163, 0.6719, 0.7494], ["Ti", 0.1723, 0.9599, 0.7657], ["Er", 0.0494, 0.8113, 0.6924], ["O", 0.7247, 0.8921, 0.7656], ["Er", 0.8245, 0.3351, 0.9319], ["O", 0.7665, 0.6484, 0.782], ["Ti", 0.8211, 0.9079, 0.6834], ["Er", 0.9372, 0.0512, 0.7466], ["O", 0.9735, 0.4789, 0.6522], ["Ti", 0.8098, 0.4913, 0.6792], ["Er", 0.0873, 0.1633, 0.8221]]}, "structure_after_r2scan": {"lattice_angstrom": [[9.567, 5.524, 0.0], [-9.567, 5.524, 0.0], [0.0, 0.0, 45.748]], "sites_fractional": [["Ga", 0.9969, 0.4995, 0.6115], ["Ga", 0.1684, 0.834, 0.6148], ["Ga", 0.9964, 0.9963, 0.6157], ["Ga", 0.161, 0.3267, 0.6132], ["Ga", 0.3329, 0.6661, 0.6139], ["Ga", 0.3322, 0.1666, 0.614], ["Ga", 0.4986, 0.4991, 0.6138], ["Ga", 0.6687, 0.8336, 0.6151], ["Ga", 0.5024, 0.0009, 0.612], ["Ga", 0.6638, 0.3335, 0.612], ["Ga", 0.836, 0.6652, 0.6165], ["Ga", 0.8275, 0.162, 0.6111], ["N", 0.166, 0.6663, 0.5998], ["N", 0.3339, 0.0004, 0.5999], ["N", 0.1636, 0.1619, 0.5998], ["N", 0.3294, 0.4973, 0.6006], ["N", 0.5015, 0.8317, 0.5996], ["N", 0.4967, 0.3326, 0.5987], ["N", 0.669, 0.6659, 0.6012], ["N", 0.8334, 0.9985, 0.5992], ["N", 0.6643, 0.1677, 0.5982], ["N", 0.8314, 0.5007, 0.599], ["N", 0.0003, 0.831, 0.6009], ["N", 0.9969, 0.3315, 0.5988], ["Ga", 0.167, 0.6673, 0.5569], ["Ga", 0.3331, 0.0003, 0.557], ["Ga", 0.166, 0.1654, 0.5571], ["Ga", 0.3328, 0.4997, 0.5572], ["Ga", 0.5009, 0.833, 0.5569], ["Ga", 0.4991, 0.3331, 0.5565], ["Ga", 0.6678, 0.6668, 0.5577], ["Ga", 0.8337, 0.9992, 0.5568], ["Ga", 0.6662, 0.167, 0.5559], ["Ga", 0.8329, 0.5009, 0.5566], ["Ga", 0.9998, 0.8328, 0.5577], ["Ga", 0.9999, 0.3331, 0.5563], ["N", 0.0, 0.5, 0.5426], ["N", 0.1667, 0.8333, 0.5426], ["N", 0.0, 0.0, 0.5426], ["N", 0.1667, 0.3333, 0.5426], ["N", 0.3333, 0.6667, 0.5426], ["N", 0.3333, 0.1667, 0.5426], ["N", 0.5, 0.5, 0.5426], ["N", 0.6667, 0.8333, 0.5426], ["N", 0.5, 0.0, 0.5426], ["N", 0.6667, 0.3333, 0.5426], ["N", 0.8333, 0.6667, 0.5426], ["N", 0.8333, 0.1667, 0.5426], ["Ga", 0.0, 0.5, 0.4998], ["Ga", 0.1667, 0.8333, 0.4998], ["Ga", 0.0, 0.0, 0.4998], ["Ga", 0.1667, 0.3333, 0.4998], ["Ga", 0.3333, 0.6667, 0.4998], ["Ga", 0.3333, 0.1667, 0.4998], ["Ga", 0.5, 0.5, 0.4998], ["Ga", 0.6667, 0.8333, 0.4998], ["Ga", 0.5, 0.0, 0.4998], ["Ga", 0.6667, 0.3333, 0.4998], ["Ga", 0.8333, 0.6667, 0.4998], ["Ga", 0.8333, 0.1667, 0.4998], ["N", 0.1667, 0.6667, 0.4858], ["N", 0.3333, 1.0, 0.4858], ["N", 0.1667, 0.1667, 0.4858], ["N", 0.3333, 0.5, 0.4858], ["N", 0.5, 0.8333, 0.4858], ["N", 0.5, 0.3333, 0.4858], ["N", 0.6667, 0.6667, 0.4858], ["N", 0.8333, 1.0, 0.4858], ["N", 0.6667, 0.1667, 0.4858], ["N", 0.8333, 0.5, 0.4858], ["N", 0.0, 0.8333, 0.4858], ["N", 1.0, 0.3333, 0.4858], ["Ga", 0.1667, 0.6667, 0.443], ["Ga", 0.3333, 1.0, 0.443], ["Ga", 0.1667, 0.1667, 0.443], ["Ga", 0.3333, 0.5, 0.443], ["Ga", 0.5, 0.8333, 0.443], ["Ga", 0.5, 0.3333, 0.443], ["Ga", 0.6667, 0.6667, 0.443], ["Ga", 0.8333, 1.0, 0.443], ["Ga", 0.6667, 0.1667, 0.443], ["Ga", 0.8333, 0.5, 0.443], ["Ga", 0.0, 0.8333, 0.443], ["Ga", 1.0, 0.3333, 0.443], ["N", 0.0, 0.5, 0.429], ["N", 0.1667, 0.8333, 0.429], ["N", 0.0, 0.0, 0.429], ["N", 0.1667, 0.3333, 0.429], ["N", 0.3333, 0.6667, 0.429], ["N", 0.3333, 0.1667, 0.429], ["N", 0.5, 0.5, 0.429], ["N", 0.6667, 0.8333, 0.429], ["N", 0.5, 0.0, 0.429], ["N", 0.6667, 0.3333, 0.429], ["N", 0.8333, 0.6667, 0.429], ["N", 0.8333, 0.1667, 0.429], ["Ga", 0.0, 0.5, 0.3862], ["Ga", 0.1667, 0.8333, 0.3862], ["Ga", 0.0, 0.0, 0.3862], ["Ga", 0.1667, 0.3333, 0.3862], ["Ga", 0.3333, 0.6667, 0.3862], ["Ga", 0.3333, 0.1667, 0.3862], ["Ga", 0.5, 0.5, 0.3862], ["Ga", 0.6667, 0.8333, 0.3862], ["Ga", 0.5, 0.0, 0.3862], ["Ga", 0.6667, 0.3333, 0.3862], ["Ga", 0.8333, 0.6667, 0.3862], ["Ga", 0.8333, 0.1667, 0.3862], ["N", 0.1667, 0.6667, 0.3722], ["N", 0.3333, 1.0, 0.3722], ["N", 0.1667, 0.1667, 0.3722], ["N", 0.3333, 0.5, 0.3722], ["N", 0.5, 0.8333, 0.3722], ["N", 0.5, 0.3333, 0.3722], ["N", 0.6667, 0.6667, 0.3722], ["N", 0.8333, 1.0, 0.3722], ["N", 0.6667, 0.1667, 0.3722], ["N", 0.8333, 0.5, 0.3722], ["N", 0.0, 0.8333, 0.3722], ["N", 1.0, 0.3333, 0.3722], ["H", 0.3333, 1.0, 0.3499], ["H", 0.1667, 0.1667, 0.3499], ["H", 0.3333, 0.5, 0.3499], ["H", 0.5, 0.8333, 0.3499], ["H", 0.6667, 0.6667, 0.3499], ["H", 0.6667, 0.1667, 0.3499], ["H", 0.8333, 0.5, 0.3499], ["H", 0.0, 0.8333, 0.3499], ["H", 1.0, 0.3333, 0.3499], ["Ga", 0.0018, 0.5024, 0.9978], ["Ga", 0.164, 0.8356, 0.9992], ["Ga", 0.004, 0.0065, 0.0016], ["Ga", 0.1684, 0.336, 0.9997], ["Ga", 0.3381, 0.6738, 0.9975], ["Ga", 0.3352, 0.1674, 0.0018], ["Ga", 0.4986, 0.5, 0.001], ["Ga", 0.6701, 0.8295, 0.9987], ["Ga", 0.4997, 0.999, 0.0019], ["Ga", 0.6653, 0.3322, 0.9997], ["Ga", 0.8323, 0.6672, 0.9982], ["Ga", 0.8375, 0.1666, 0.9991], ["N", 0.168, 0.6689, 0.0128], ["N", 0.3327, 0.9999, 0.0143], ["N", 0.1717, 0.1722, 0.0149], ["N", 0.3329, 0.5045, 0.0132], ["N", 0.5049, 0.835, 0.0138], ["N", 0.502, 0.3342, 0.0146], ["N", 0.6663, 0.6637, 0.0142], ["N", 0.8332, 0.0002, 0.0137], ["N", 0.6702, 0.1673, 0.0134], ["N", 0.8335, 0.5001, 0.0124], ["N", 0.9974, 0.8348, 0.0139], ["N", 0.0018, 0.3355, 0.0131], ["Ga", 0.167, 0.6667, 0.0557], ["Ga", 0.3325, 0.9994, 0.057], ["Ga", 0.1674, 0.1678, 0.0572], ["Ga", 0.333, 0.5011, 0.0562], ["Ga", 0.5006, 0.8327, 0.0564], ["Ga", 0.5008, 0.3338, 0.0571], ["Ga", 0.6672, 0.6666, 0.0566], ["Ga", 0.8326, 0.9998, 0.0565], ["Ga", 0.6678, 0.1671, 0.0565], ["Ga", 0.8337, 0.5005, 0.0558], ["Ga", 0.9993, 0.833, 0.0564], ["Ga", 0.0004, 0.3341, 0.0562], ["N", 0.0, 0.5, 0.0708], ["N", 0.1667, 0.8333, 0.0708], ["N", 0.0, 0.0, 0.0708], ["N", 0.1667, 0.3333, 0.0708], ["N", 0.3333, 0.6667, 0.0708], ["N", 0.3333, 0.1667, 0.0708], ["N", 0.5, 0.5, 0.0708], ["N", 0.6667, 0.8333, 0.0708], ["N", 0.5, 0.0, 0.0708], ["N", 0.6667, 0.3333, 0.0708], ["N", 0.8333, 0.6667, 0.0708], ["N", 0.8333, 0.1667, 0.0708], ["Ga", 0.0, 0.5, 0.1135], ["Ga", 0.1667, 0.8333, 0.1135], ["Ga", 0.0, 0.0, 0.1135], ["Ga", 0.1667, 0.3333, 0.1135], ["Ga", 0.3333, 0.6667, 0.1135], ["Ga", 0.3333, 0.1667, 0.1135], ["Ga", 0.5, 0.5, 0.1135], ["Ga", 0.6667, 0.8333, 0.1135], ["Ga", 0.5, 0.0, 0.1135], ["Ga", 0.6667, 0.3333, 0.1135], ["Ga", 0.8333, 0.6667, 0.1135], ["Ga", 0.8333, 0.1667, 0.1135], ["N", 0.1667, 0.6667, 0.1275], ["N", 0.3333, 1.0, 0.1275], ["N", 0.1667, 0.1667, 0.1275], ["N", 0.3333, 0.5, 0.1275], ["N", 0.5, 0.8333, 0.1275], ["N", 0.5, 0.3333, 0.1275], ["N", 0.6667, 0.6667, 0.1275], ["N", 0.8333, 1.0, 0.1275], ["N", 0.6667, 0.1667, 0.1275], ["N", 0.8333, 0.5, 0.1275], ["N", 0.0, 0.8333, 0.1275], ["N", 1.0, 0.3333, 0.1275], ["Ga", 0.1667, 0.6667, 0.1703], ["Ga", 0.3333, 1.0, 0.1703], ["Ga", 0.1667, 0.1667, 0.1703], ["Ga", 0.3333, 0.5, 0.1703], ["Ga", 0.5, 0.8333, 0.1703], ["Ga", 0.5, 0.3333, 0.1703], ["Ga", 0.6667, 0.6667, 0.1703], ["Ga", 0.8333, 1.0, 0.1703], ["Ga", 0.6667, 0.1667, 0.1703], ["Ga", 0.8333, 0.5, 0.1703], ["Ga", 0.0, 0.8333, 0.1703], ["Ga", 1.0, 0.3333, 0.1703], ["N", 0.0, 0.5, 0.1843], ["N", 0.1667, 0.8333, 0.1843], ["N", 0.0, 0.0, 0.1843], ["N", 0.1667, 0.3333, 0.1843], ["N", 0.3333, 0.6667, 0.1843], ["N", 0.3333, 0.1667, 0.1843], ["N", 0.5, 0.5, 0.1843], ["N", 0.6667, 0.8333, 0.1843], ["N", 0.5, 0.0, 0.1843], ["N", 0.6667, 0.3333, 0.1843], ["N", 0.8333, 0.6667, 0.1843], ["N", 0.8333, 0.1667, 0.1843], ["Ga", 0.0, 0.5, 0.2271], ["Ga", 0.1667, 0.8333, 0.2271], ["Ga", 0.0, 0.0, 0.2271], ["Ga", 0.1667, 0.3333, 0.2271], ["Ga", 0.3333, 0.6667, 0.2271], ["Ga", 0.3333, 0.1667, 0.2271], ["Ga", 0.5, 0.5, 0.2271], ["Ga", 0.6667, 0.8333, 0.2271], ["Ga", 0.5, 0.0, 0.2271], ["Ga", 0.6667, 0.3333, 0.2271], ["Ga", 0.8333, 0.6667, 0.2271], ["Ga", 0.8333, 0.1667, 0.2271], ["N", 0.1667, 0.6667, 0.2411], ["N", 0.3333, 1.0, 0.2411], ["N", 0.1667, 0.1667, 0.2411], ["N", 0.3333, 0.5, 0.2411], ["N", 0.5, 0.8333, 0.2411], ["N", 0.5, 0.3333, 0.2411], ["N", 0.6667, 0.6667, 0.2411], ["N", 0.8333, 1.0, 0.2411], ["N", 0.6667, 0.1667, 0.2411], ["N", 0.8333, 0.5, 0.2411], ["N", 0.0, 0.8333, 0.2411], ["N", 1.0, 0.3333, 0.2411], ["H", 0.3333, 1.0, 0.2634], ["H", 0.1667, 0.1667, 0.2634], ["H", 0.3333, 0.5, 0.2634], ["H", 0.5, 0.8333, 0.2634], ["H", 0.6667, 0.6667, 0.2634], ["H", 0.6667, 0.1667, 0.2634], ["H", 0.8333, 0.5, 0.2634], ["H", 0.0, 0.8333, 0.2634], ["H", 1.0, 0.3333, 0.2634], ["O", 0.5132, 0.9991, 0.6528], ["O", 0.3768, 0.9141, 0.8356], ["O", 0.4892, 0.484, 0.6539], ["Ti", 0.9704, 0.3238, 0.6682], ["O", 0.7953, 0.4939, 0.9065], ["O", 0.5089, 0.6653, 0.9082], ["Ti", 0.4941, 0.3485, 0.673], ["Er", 0.5548, 0.868, 0.9333], ["O", 0.5492, 0.1355, 0.7048], ["Ti", 0.6642, 0.0827, 0.6838], ["Ti", 0.717, 0.919, 0.8037], ["O", 0.8236, 0.6751, 0.958], ["Er", 0.9791, 0.8578, 0.9352], ["Er", 0.1676, 0.1732, 0.6855], ["O", 0.3529, 0.712, 0.958], ["O", 0.689, 0.3417, 0.8131], ["O", 0.9706, 0.2831, 0.9051], ["Er", 0.6406, 0.5905, 0.9281], ["Ti", 0.6878, 0.6408, 0.8169], ["Ti", 0.4237, 0.9765, 0.7968], ["O", 0.3367, 0.1885, 0.6544], ["O", 0.5321, 0.4699, 0.829], ["O", 0.2697, 0.8377, 0.708], ["Er", 0.3554, 0.5056, 0.8188], ["O", 0.9317, 0.578, 0.7088], ["Ti", 0.3078, 0.3666, 0.7497], ["O", 0.1413, 0.8356, 0.9598], ["O", 0.522, 0.9042, 0.7018], ["O", 0.3841, 0.3016, 0.7066], ["O", 0.0185, 0.5688, 0.8616], ["O", 0.6542, 0.347, 0.6521], ["Ti", 0.3625, 0.6574, 0.8882], ["O", 0.5271, 0.2239, 0.8622], ["Er", 0.191, 0.7046, 0.8284], ["O", 0.3945, 0.8392, 0.7615], ["O", 0.0649, 0.375, 0.7026], ["O", 0.3747, 0.0793, 0.9051], ["O", 0.7496, 0.7643, 0.7117], ["O", 0.3266, 0.056, 0.7436], ["O", 0.8018, 0.0444, 0.7017], ["O", 0.075, 0.0328, 0.7815], ["O", 0.2444, 0.336, 0.7876], ["O", 0.6675, 0.9446, 0.8818], ["O", 0.6479, 0.3026, 0.9588], ["O", 0.056, 0.7565, 0.9039], ["Ti", 0.3296, 0.3163, 0.9419], ["Ti", 0.4391, 0.9704, 0.7294], ["Er", 0.5153, 0.02, 0.8735], ["O", 0.8123, 0.7489, 0.8953], ["O", 0.4186, 0.1393, 0.8015], ["O", 0.4766, 0.4761, 0.9607], ["Ti", 0.858, 0.4651, 0.8324], ["O", 0.6529, 0.4401, 0.7015], ["Er", 0.9177, 0.6023, 0.7608], ["O", 0.0469, 0.8099, 0.7438], ["O", 0.9074, 0.0034, 0.9135], ["O", 0.2054, 0.2031, 0.9106], ["O", 0.6324, 0.1395, 0.9147], ["O", 0.8756, 0.3176, 0.8481], ["O", 0.3057, 0.2289, 0.847], ["O", 0.866, 0.1791, 0.958], ["Er", 0.7557, 0.2094, 0.7858], ["Ti", 0.0002, 0.1623, 0.9349], ["O", 0.0139, 0.977, 0.7078], ["O", 0.5566, 0.6803, 0.7987], ["Ti", 0.3502, 0.2156, 0.8862], ["O", 0.4662, 0.3702, 0.9091], ["O", 0.1453, 0.3679, 0.8453], ["O", 0.968, 0.0398, 0.8572], ["O", 0.696, 0.85, 0.6546], ["Er", 0.5555, 0.2856, 0.7381], ["O", 0.1999, 0.8449, 0.6552], ["Ti", 0.2676, 0.6452, 0.7578], ["O", 0.8626, 0.6522, 0.6575], ["Ti", 0.5023, 0.1429, 0.9386], ["O", 0.3794, 0.823, 0.9007], ["O", 0.3556, 0.184, 0.9604], ["O", 0.3369, 0.6902, 0.6541], ["Ti", 0.8184, 0.9199, 0.8764], ["O", 0.9792, 0.5573, 0.8038], ["O", 0.4893, 0.0016, 0.9608], ["Er", 0.1705, 0.6862, 0.9345], ["O", 0.8071, 0.1642, 0.6514], ["O", 0.8092, 0.6003, 0.845], ["O", 0.1847, 0.5382, 0.8996], ["O", 0.8129, 0.3019, 0.6948], ["O", 0.9045, 0.2315, 0.7514], ["Ti", 0.4984, 0.2817, 0.8284], ["O", 0.4954, 0.4265, 0.7578], ["Ti", 0.9369, 0.376, 0.7283], ["Ti", 0.3594, 0.841, 0.6717], ["O", 0.7541, 0.8192, 0.8344], ["O", 0.2554, 0.6086, 0.7957], ["O", 0.3632, 0.562, 0.7434], ["O", 0.6687, 0.807, 0.9591], ["O", 0.1107, 0.2901, 0.6527], ["O", 0.0217, 0.0399, 0.9619], ["Ti", 0.8981, 0.6394, 0.8839], ["O", 0.1529, 0.2271, 0.7326], ["O", 0.2122, 0.8585, 0.7935], ["O", 0.8739, 0.0934, 0.8024], ["O", 0.0832, 0.546, 0.7483], ["O", 0.7821, 0.3798, 0.7527], ["Ti", 0.0379, 0.3936, 0.8711], ["O", 0.5644, 0.0985, 0.7612], ["O", 0.1757, 0.32, 0.9584], ["O", 0.9916, 0.9813, 0.6558], ["O", 0.6059, 0.9995, 0.8089], ["O", 0.001, 0.5026, 0.9573], ["O", 0.3501, 0.6548, 0.8493], ["Er", 0.6137, 0.6676, 0.7499], ["Ti", 0.1689, 0.9532, 0.7656], ["Er", 0.051, 0.8, 0.694], ["O", 0.7325, 0.8894, 0.7653], ["Er", 0.8306, 0.3368, 0.9313], ["O", 0.7621, 0.6438, 0.7812], ["Ti", 0.8213, 0.9005, 0.6839], ["Er", 0.9395, 0.0532, 0.7457], ["O", 0.9712, 0.4741, 0.6522], ["Ti", 0.8063, 0.4849, 0.6786], ["Er", 0.0901, 0.1636, 0.821]]}, "definitions": "The barrier for holes is the channel's valence edge less the insulator's, and that for electrons is the insulator's conduction edge less the channel's. By our own rule, the glass's valence edge passes over one filled level for every 20 anions, which in oxides usually puts it 0.2 to 0.7 eV under the highest, and with nitrogen can put it further. Its conduction edge passes over up to as many empty levels that are spread over fewer than ten atoms.", "notes_on_the_results": {"known_limit": "Against 12 measured cases on GaN and SiC, ten of this method's conduction edges were within about 0.8 eV, as often high as low. MgO's was about 3 eV too low, and that of an oxide of Al and Ti 1.5 eV too high. So a change in the barrier for electrons between insulators was no better than predicting none. Where our DFT code holds a lanthanide's 4f shell in the core, it uses pslibrary's PAW files with an added f projector. That projector was set by agreement with VASP, so a repeat in VASP isn't wholly independent. "}, "run_times": ["r²SCAN and HSE06 on the channel's crystal in our DFT code (4 atoms): 11 s on 16 vCPUs (Intel Xeon).", "melt, quench and vibrations of the glass with PET-MAD, 6 runs (98 atoms): 1,805 to 2,262 s each on 4 vCPUs (AMD EPYC).", "r²SCAN relaxation of the glass in our DFT code, 6 runs (98 atoms): 134 to 390 s each on 16 vCPUs (AMD EPYC).", "levels of the glass in our DFT code, once with HSE06 and twice with dielectric-dependent PBE0, 6 runs (98 atoms): 237 to 1,114 s each on 16 vCPUs (AMD EPYC, Intel Xeon).", "melt and quench of the insulator on the channel with PET-MAD, 10 runs (289 atoms): 1,018 to 2,048 s each on 16 vCPUs (AMD EPYC).", "r²SCAN relaxation of the stack in our DFT code, 10 runs (379 atoms): 440 to 1,015 s each on 16 vCPUs (AMD EPYC, Intel Xeon)."]}